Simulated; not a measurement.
{"formula": "Cu2F5", "space_group": "C2/c", "property": "electric field gradients and quadrupole couplings", "method": {"name": "r²SCAN", "program": "dft", "known_error": "In our tests on 74 crystals, none a known magnet or with a U, 83 quadrupole couplings lay typically 10% from the measured ones, but small ones can be far off, and in four salts with nearly degenerate d orbitals Fe's Mössbauer splittings were mostly 1.6 to 3 times too large."}, "notes": ["The gradients are for atoms at rest. Vzz is the tensor's principal value of largest size. A coupling is the size of eQVzz/h, for the isotope's tabulated quadrupole moment Q (Stone, IAEA, INDC(NDS)-0833, 2021). A site's number counts its element's sites in the structure's order.", "The gradients are those of the magnetic state, whose order, uneven filling of the orbitals or slight distortion can give a site a gradient or an asymmetry that the structure's symmetry forbids. Where it makes a site's atoms differ, the largest is given. An NQR line leaves out the hyperfine field of that order, which would split it.", "The remaining notes are on the crystal's structure and ground state.", "r²SCAN can choose the wrong magnetic order, or give one to a crystal that really has none."], "caution": "The crystal's structure or ground state is in some doubt; see the notes after the results.", "values": {"sites": {"Cu": {"Vzz_1e21_V_per_m2": -11.3, "asymmetry": 0.15, "Vzz_axis": "towards a neighbouring F", "isotope": "63Cu", "quadrupole_coupling_size_MHz": 60.0, "highest_NQR_line_MHz": 30.1}, "F1": {"Vzz_1e21_V_per_m2": 22.4, "asymmetry": 0.08}, "F2": {"Vzz_1e21_V_per_m2": 19.1, "asymmetry": 0.25}, "F3": {"Vzz_1e21_V_per_m2": -12.4, "asymmetry": 0.78}}}, "structure": {"cell": {"a": 12.919, "b": 4.704, "c": 5.239, "beta": 103.03}, "sites": [["Cu", "8f", 0.1415, 0.247, 0.2843], ["F", "4e", 0, 0.1116, 0.25], ["F", "8f", 0.1089, 0.4272, 0.9606], ["F", "8f", 0.1974, 0.0714, 0.6209]], "relaxed_in": "r²SCAN", "starting_structure": "a calculated one from the Open Quantum Materials Database"}, "ground_state": {"method": "r²SCAN", "program": "dft", "energy_above_hull_meV_per_atom": 6, "magnetic_order": "antiferromagnetic"}, "notes_on_the_results": {"notes": ["By Löwdin's projections, Cu's d orbitals hold 8.95 electrons, and dxy + dx²−y² − (dxz + dyz)/2 − dz² is −0.34, with z along the axis of Vzz. These counts move charge from anions to cations, so they compare only between sites with like neighbours, and to about 0.03 electron. A positive imbalance makes Vzz more positive, but uneven p orbitals, which aren't counted, often outweigh it.", "The remaining notes are on the crystal's structure and ground state.", "Without a U, the gap in r²SCAN of a compound with moments on an open d shell can be several times too narrow."]}, "run_times": {"this_property": ["r²SCAN single point with electric field gradients (14 atoms, 240 k-points, spin-polarised): 34 s on 16 vCPUs (AMD EPYC).", "r²SCAN single point (14 atoms, 240 k-points, spin-polarised): 39 s on 16 vCPUs (AMD EPYC).", "Together these used 19 vCPU-minutes."]}}